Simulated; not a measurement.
{"material": "amorphous SiO₂/largely crystalline HfO₂ with an oxide layer of 75% Dy and 25% Zr", "family": "dipole layers between amorphous silica and largely crystalline hafnia", "design": {"dopant": "Dy", "codopant": "Zr", "share": 25}, "added_cations_1e14_per_cm2": {"Dy": 5.44, "Zr": 1.81}, "method": "Learned potentials made this structure. NEP89 quenched the two films, and PET-MAD relaxed them, and then, with every mass set to 25 u, melted the middle of the stack at 5000 K, held it at 3200 K for 4.5 ps, cooled it to 1400 K in 9 ps and then to 100 K, and relaxed it. r²SCAN in our DFT code at 500 eV (PAW, Γ point, dipole correction) then relaxed it for up to 12 steps, towards 0.12 eV/Å. Atoms tagged 0 stayed where the potentials put them, and those tagged 2 moved as one body. The undoped stacks' and crystalline oxides' values were calculated beforehand in our DFT code, with the same PAW files. A threshold shift is the vacuum step of a blank, which is the same stack with a layer of HfO₂, less this stack's. The learned potential is poor for open 4f shells, so it melted Y in place of Dy, and only the DFT relaxation tells the two apart. There Dy is trivalent, with its 4f electrons held in the core, so their levels are left out of the gap.", "check_against_measurements": "This method missed its check: for six elements, differences between mean shifts were 0.32 V off, where 0.25 was allowed and predicting no change gives 0.44. That supports a large change's direction, and not its size. The other quantities are unchecked. Measured with Dy alone, in other stacks: about −0.25 V from a 1 nm cap, of which an unknown share reached the interface (Van Elshocht et al., Journal of Vacuum Science and Technology B 27, 209, 2009). No measured shift was compared for Zr.", "limits": "There is no silicon channel, gate metal or fixed charge, and the layer was put at the interface by hand. The potentials have no explicit long-range electrostatics. PET-MAD's energies favour large dipoles more than r²SCAN's do, so it probably exaggerates differences between layers. The slab's free faces can set its gap. The melt's height is fixed by an assumed volume for each oxide, which the added thickness mostly repeats.", "note": "This is one small glass. Its step scatters from glass to glass by 0.6 to 1.2 V, depending on the layer, so only the mean of many is a prediction. A state's shares are as our DFT code divides it among the atoms, and another division would give other shares.", "caution": "Some of these results are doubtful; see the notes after them.", "zero_of_the_shifts": "The blank only adds HfO₂ to HfO₂, which should shift nothing, yet its vacuum step lies 0.26 ± 0.05 V from that of the stack with no layer, for an unknown cause. So the zero of these shifts is unsure by about that much, and those from the blank were mostly more negative than the measured ones.", "threshold_shift_of_all_cells_V": {"mean": -0.361, "standard_error": 0.074, "cells": 127, "mean_from_the_stack_with_no_layer": -0.1}, "r2SCAN": {"vacuum_step_hafnia_less_silica_eV": -1.447, "slab_gap_eV": 4.093, "highest_filled_state_shares": {"Si": 0.01, "O": 0.95, "Hf": 0.01, "Dy": 0.02, "Zr": 0.01}, "lowest_empty_state_shares": {"Si": 0.0, "O": 0.39, "Hf": 0.61, "Dy": 0.0, "Zr": 0.0}, "threshold_shift_V": 0.074, "largest_force_left_eV_per_angstrom": 0.059, "dopants": {"Dy": {"effective_coordination_number": 5.34, "oxygen_bond_angstrom": 2.24, "share_of_its_oxygens_on_Si": 0.24, "share_of_its_oxygens_on_Hf": 0.69}, "Zr": {"effective_coordination_number": 5.08, "oxygen_bond_angstrom": 2.053, "share_of_its_oxygens_on_Si": 0.3, "share_of_its_oxygens_on_Hf": 0.6}}, "Si_O_Si_bridges": 43, "oxygens_on_one_Si": 10, "O_O_bonds": 0}, "structure_from_the_learned_potentials": {"cell_angstrom": [10.5, 10.5, 29.0], "elements": "Si Si Si O Si O Si O O O O Si Si Si Si O O Si O Si Si O O Si O Si O O Si O O Si O Si O Si Si O Si Si Si O O O O O O O O Si O O O O Si O O O O O O O O O O O O O O O O O O Hf Hf O O O O O O O O O Hf O O O O O O O O Hf O O O Hf O Hf O O Hf O Hf Hf Hf O O O Hf O O Hf Hf O O Hf O O Hf Hf O O O Hf Hf O O Hf Hf O Hf O O O O Hf Hf O O Hf O O O O O Dy Zr O O O O O O O O Dy O O Zr Dy Dy Dy Dy", "tags": "101111000111011101011101101001101000010001110000010101001001000001010111211112112111222122212111221211221122222222112222112121111211212112121221111111111111111111111", "positions_angstrom": [[2.843, 6.195, 11.239], [4.583, 10.281, 5.958], [5.372, 5.09, 12.031], [2.021, 10.029, 11.584], [1.012, 8.754, 11.454], [8.248, 4.114, 9.916], [7.96, 3.932, 8.344], [3.571, 0.845, 5.2], [2.392, 4.998, 7.462], [1.917, 2.153, 11.459], [5.998, 6.892, 9.505], [7.13, 7.048, 10.655], [2.43, 1.911, 5.717], [2.738, 0.861, 11.026], [5.203, 2.372, 10.381], [2.744, 0.616, 9.448], [4.439, 0.126, 7.561], [1.324, 3.558, 11.986], [9.932, 1.533, 7.216], [9.176, 4.052, 11.231], [8.134, 1.27, 10.945], [4.313, 6.29, 11.899], [4.771, 2.489, 8.739], [3.481, 9.781, 15.659], [5.105, 3.852, 11.01], [3.667, 1.329, 8.363], [3.05, 6.278, 9.627], [2.744, 3.464, 5.289], [8.448, 7.494, 6.515], [0.163, 8.65, 10.066], [2.971, 9.131, 14.241], [3.612, 7.319, 6.245], [0.808, 3.179, 13.475], [7.721, 10.218, 5.777], [0.664, 5.128, 5.596], [2.115, 6.365, 8.294], [6.062, 6.389, 7.984], [8.821, 2.531, 11.748], [2.249, 4.91, 5.837], [8.604, 1.15, 8.07], [9.87, 1.815, 5.613], [2.369, 4.781, 11.897], [7.001, 8.391, 11.459], [8.685, 6.856, 10.113], [9.361, 3.34, 5.275], [0.924, 1.578, 5.148], [7.606, 2.42, 7.885], [9.434, 7.773, 7.793], [8.337, 8.736, 5.474], [9.956, 7.417, 9.255], [4.711, 6.505, 7.123], [4.301, 1.311, 11.259], [7.852, 10.403, 7.389], [8.345, 0.248, 12.123], [9.651, 4.77, 6.019], [9.295, 4.494, 7.591], [0.628, 6.349, 8.953], [6.132, 10.405, 5.431], [3.072, 6.178, 5.189], [8.987, 4.943, 12.526], [4.128, 8.732, 5.659], [7.008, 7.414, 7.209], [8.808, 6.131, 5.684], [6.715, 4.896, 7.973], [2.352, 7.602, 7.255], [10.468, 8.818, 12.693], [8.712, 0.802, 5.033], [5.692, 4.601, 13.536], [2.51, 1.845, 7.344], [8.966, 0.896, 9.612], [6.809, 5.795, 11.683], [0.231, 4.001, 10.86], [8.731, 1.726, 23.893], [0.672, 5.223, 18.602], [3.339, 0.138, 19.902], [2.14, 5.162, 20.041], [4.662, 5.145, 20.275], [8.701, 3.477, 21.939], [1.824, 7.101, 18.563], [7.125, 0.194, 18.008], [1.046, 8.712, 23.967], [9.806, 3.539, 18.518], [8.186, 10.401, 14.698], [9.684, 10.359, 18.232], [4.855, 5.214, 22.423], [8.734, 8.718, 23.903], [8.698, 10.465, 21.947], [7.285, 1.72, 20.08], [5.975, 3.468, 22.127], [3.485, 1.719, 23.905], [8.704, 6.976, 21.938], [10.267, 5.07, 16.565], [0.731, 6.971, 22.138], [3.284, 3.513, 19.709], [4.683, 1.797, 20.322], [9.779, 7.002, 18.175], [3.486, 8.709, 23.893], [7.445, 6.967, 23.52], [9.912, 5.3, 20.296], [10.111, 5.222, 22.424], [1.866, 3.592, 18.064], [4.694, 3.358, 18.171], [7.439, 3.472, 23.519], [3.452, 6.948, 21.945], [8.605, 7.075, 19.858], [0.738, 8.718, 18.032], [10.111, 8.717, 22.436], [3.445, 10.471, 21.948], [3.446, 3.459, 21.94], [3.484, 5.205, 23.899], [10.112, 1.72, 22.432], [1.044, 1.72, 23.962], [1.042, 5.22, 23.957], [7.442, 10.469, 23.527], [7.593, 5.052, 13.951], [7.331, 8.637, 19.722], [0.723, 3.47, 22.141], [2.196, 10.466, 23.537], [6.296, 8.715, 23.951], [0.724, 10.467, 22.153], [8.394, 3.472, 19.883], [3.494, 6.766, 19.776], [6.29, 5.218, 23.949], [2.201, 1.853, 20.045], [8.732, 5.226, 23.89], [9.28, 6.834, 16.031], [5.858, 1.738, 18.624], [3.318, 0.9, 15.679], [7.469, 5.341, 19.479], [2.194, 6.962, 23.53], [8.443, 10.414, 19.853], [1.664, 10.116, 19.029], [4.854, 1.719, 22.429], [0.364, 7.016, 14.846], [6.292, 1.725, 23.952], [8.292, 3.249, 14.655], [10.2, 2.026, 16.311], [4.862, 8.713, 22.427], [8.914, 3.587, 16.576], [5.97, 10.469, 22.143], [6.668, 1.728, 10.49], [2.195, 3.466, 23.528], [5.977, 6.964, 22.128], [7.628, 5.27, 16.15], [7.615, 8.159, 16.835], [1.896, 7.415, 11.683], [9.77, 1.665, 20.314], [8.246, 8.81, 13.082], [1.055, 8.862, 14.599], [0.646, 0.417, 14.393], [8.145, 6.958, 14.286], [9.881, 8.723, 20.29], [4.532, 0.234, 18.328], [2.114, 9.187, 16.551], [7.349, 3.116, 17.892], [4.731, 6.791, 18.173], [4.239, 8.698, 20.173], [1.658, 2.102, 15.236], [10.09, 8.834, 16.261], [4.904, 9.208, 16.075], [8.381, 9.938, 16.584], [0.609, 1.687, 18.591], [9.378, 1.536, 13.759], [6.026, 5.083, 17.878], [5.647, 8.794, 18.013]]}, "structure_after_r2SCAN": {"cell_angstrom": [10.5, 10.5, 29.0], "elements": "Si Si Si O Si O Si O O O O Si Si Si Si O O Si O Si Si O O Si O Si O O Si O O Si O Si O Si Si O Si Si Si O O O O O O O O Si O O O O Si O O O O O O O O O O O O O O O O O O Hf Hf O O O O O O O O O Hf O O O O O O O O Hf O O O Hf O Hf O O Hf O Hf Hf Hf O O O Hf O O Hf Hf O O Hf O O Hf Hf O O O Hf Hf O O Hf Hf O Hf O O O O Hf Hf O O Hf O O O O O Dy Zr O O O O O O O O Dy O O Zr Dy Dy Dy Dy", "tags": "101111000111011101011101101001101000010001110000010101001001000001010111211112112111222122212111221211221122222222112222112121111211212112121221111111111111111111111", "positions_angstrom": [[2.868, 6.101, 11.22], [4.583, 10.281, 5.958], [5.481, 5.101, 12.067], [2.108, 9.927, 11.585], [1.057, 8.671, 11.506], [8.189, 4.098, 9.928], [7.96, 3.932, 8.344], [3.571, 0.845, 5.2], [2.392, 4.998, 7.462], [1.646, 2.013, 11.334], [6.014, 6.958, 9.489], [7.162, 7.114, 10.63], [2.43, 1.911, 5.717], [2.67, 0.828, 11.006], [5.187, 2.378, 10.404], [2.782, 0.558, 9.44], [4.439, 0.126, 7.561], [1.27, 3.489, 11.9], [9.932, 1.533, 7.216], [9.081, 4.057, 11.268], [8.094, 1.233, 10.984], [4.297, 6.191, 11.969], [4.771, 2.489, 8.739], [3.603, 9.835, 15.817], [5.252, 3.854, 11.043], [3.667, 1.329, 8.363], [3.076, 6.281, 9.616], [2.744, 3.464, 5.289], [8.448, 7.494, 6.515], [0.176, 8.599, 10.129], [3.1, 9.169, 14.391], [3.612, 7.319, 6.245], [0.84, 3.167, 13.43], [7.721, 10.218, 5.777], [0.664, 5.128, 5.596], [2.115, 6.365, 8.294], [6.062, 6.389, 7.984], [8.724, 2.537, 11.783], [2.249, 4.91, 5.837], [8.604, 1.15, 8.07], [9.87, 1.815, 5.613], [2.414, 4.612, 11.715], [7.162, 8.459, 11.448], [8.696, 6.814, 10.079], [9.361, 3.34, 5.275], [0.924, 1.578, 5.148], [7.606, 2.42, 7.885], [9.434, 7.773, 7.793], [8.337, 8.736, 5.474], [9.966, 7.405, 9.254], [4.711, 6.505, 7.123], [4.155, 1.465, 11.313], [7.852, 10.403, 7.389], [8.404, 0.253, 12.192], [9.651, 4.77, 6.019], [9.295, 4.494, 7.591], [0.634, 6.336, 8.947], [6.132, 10.405, 5.431], [3.072, 6.178, 5.189], [8.901, 4.908, 12.601], [4.128, 8.732, 5.659], [7.008, 7.414, 7.209], [8.808, 6.131, 5.684], [6.715, 4.896, 7.973], [2.352, 7.602, 7.255], [10.56, 8.814, 12.778], [8.712, 0.802, 5.033], [5.856, 4.627, 13.577], [2.51, 1.845, 7.344], [8.925, 0.9, 9.631], [6.823, 5.896, 11.656], [0.13, 4.039, 10.882], [9.06, 1.888, 24.124], [0.987, 5.388, 18.844], [3.634, 0.285, 20.122], [2.448, 5.338, 20.3], [4.982, 5.318, 20.492], [9.03, 3.638, 22.17], [2.104, 7.263, 18.798], [7.427, 0.356, 18.192], [1.376, 8.874, 24.198], [10.122, 3.691, 18.728], [8.375, 10.427, 14.827], [9.98, 10.496, 18.41], [5.184, 5.376, 22.654], [9.064, 8.88, 24.134], [9.027, 10.627, 22.178], [7.608, 1.848, 20.33], [6.304, 3.629, 22.358], [3.814, 1.88, 24.136], [9.033, 7.138, 22.168], [10.495, 5.228, 16.776], [1.06, 7.132, 22.368], [3.585, 3.677, 19.954], [4.998, 1.943, 20.564], [10.034, 7.157, 18.386], [3.816, 8.871, 24.124], [7.774, 7.129, 23.75], [10.245, 5.461, 20.526], [10.44, 5.384, 22.655], [2.18, 3.785, 18.346], [5.015, 3.511, 18.434], [7.769, 3.634, 23.75], [3.781, 7.109, 22.176], [8.911, 7.23, 20.095], [0.973, 8.854, 18.241], [10.44, 8.879, 22.667], [3.775, 10.633, 22.179], [3.776, 3.62, 22.17], [3.814, 5.367, 24.13], [10.441, 1.881, 22.662], [1.373, 1.882, 24.192], [1.371, 5.382, 24.188], [7.772, 10.631, 23.758], [7.709, 5.064, 14.173], [7.655, 8.797, 19.926], [1.052, 3.631, 22.372], [2.525, 10.627, 23.767], [6.625, 8.877, 24.182], [1.054, 10.629, 22.384], [8.731, 3.601, 20.113], [3.79, 6.938, 20.006], [6.619, 5.38, 24.179], [2.511, 1.998, 20.258], [9.061, 5.388, 24.121], [9.446, 6.938, 16.206], [6.172, 1.888, 18.879], [3.391, 0.949, 15.802], [7.8, 5.483, 19.739], [2.524, 7.123, 23.761], [8.77, 10.562, 20.064], [1.995, 10.247, 19.183], [5.184, 1.881, 22.66], [0.446, 7.11, 14.93], [6.622, 1.886, 24.183], [8.5, 3.302, 14.889], [10.531, 2.179, 16.527], [5.192, 8.875, 22.657], [9.202, 3.71, 16.803], [6.299, 10.63, 22.373], [6.587, 1.588, 10.552], [2.524, 3.627, 23.759], [6.306, 7.126, 22.359], [7.853, 5.348, 16.384], [7.828, 8.309, 17.026], [1.884, 7.286, 11.714], [10.108, 1.811, 20.516], [8.34, 8.804, 13.168], [1.166, 8.95, 14.716], [0.707, 0.483, 14.45], [8.252, 6.978, 14.448], [10.209, 8.879, 20.506], [4.836, 0.406, 18.553], [2.253, 9.243, 16.681], [7.67, 3.258, 18.161], [5.022, 6.958, 18.414], [4.552, 8.862, 20.398], [1.777, 2.15, 15.206], [10.3, 8.921, 16.437], [5.014, 9.304, 16.301], [8.641, 10.068, 16.745], [0.946, 1.835, 18.767], [9.414, 1.584, 13.783], [6.313, 5.24, 18.181], [5.908, 8.961, 18.197]]}, "notes_on_the_results": {"known_limit": "Where our DFT code holds a lanthanide's 4f shell in the core, it uses pslibrary's PAW files with an added f projector. That projector was set by agreement with VASP, so a repeat in VASP isn't wholly independent. "}, "run_times": ["melt and quench of 2 cells with the learned potential PET-MAD, 64 runs (165 atoms): 3,005 to 5,240 s each on 4 vCPUs (AMD EPYC).", "r²SCAN relaxation in our DFT code, 128 runs (165 atoms): 149 to 958 s each on 16 vCPUs (AMD EPYC, Intel Xeon).", "HSE06 single point in our DFT code, 4 runs (165 atoms): 611 to 1,019 s each on 16 vCPUs (AMD EPYC, Intel Xeon)."]}